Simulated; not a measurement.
{"formula": "V3GaC", "space_group": "Cmcm", "property": "Raman spectrum", "method": {"name": "harmonic modes at Γ, from force constants by perturbation theory in r²SCAN", "program": "The DFT code, with our own scripts for the modes and their symmetries", "known_error": "In our tests on 8 metals, half of 23 measured Raman lines were met within 2.1%, but three were 13 to 15% off."}, "notes": ["The lines' areas aren't calculated.", "The k-points can move a metal's low modes far: in our tests a denser mesh raised one by half in one metal, and made a large imaginary one real in another."], "caution": "Some of these results are doubtful; see the notes after them.", "structure": {"cell": {"a": 2.971, "b": 10.171, "c": 7.938}, "sites": [["V", "4c", 0, 0.0395, 0.25], ["V", "8f", 0, 0.3719, 0.041], ["Ga", "4c", 0, 0.7456, 0.25], ["C", "4a", 0, 0, 0]], "relaxed_in": "r²SCAN", "starting_structure": "a calculated one from the Alexandria database"}, "values": {"lines_allowed_by_symmetry": 12, "strongest_line_cm-1": null, "strongest_line_percent_of_area": null, "strongest_line_efficiency_1e-9_per_cm_per_sr": null, "total_efficiency_1e-9_per_cm_per_sr": null, "lines": [{"frequency_cm-1": 136, "symmetry": "Ag", "kinetic_energy_and_motion": "Ga 52%, V 48%"}, {"frequency_cm-1": 142, "symmetry": "B1g", "kinetic_energy_and_motion": "Ga 70%, V 30%"}, {"frequency_cm-1": 168, "symmetry": "B3g", "kinetic_energy_and_motion": "V 57%, Ga 43%"}, {"frequency_cm-1": 195, "symmetry": "Ag", "kinetic_energy_and_motion": "V 91%"}, {"frequency_cm-1": 238, "symmetry": "B1g", "kinetic_energy_and_motion": "V 97%"}, {"frequency_cm-1": 241, "symmetry": "B3g", "kinetic_energy_and_motion": "V 57%, Ga 43%"}, {"frequency_cm-1": 243, "symmetry": "B1g", "kinetic_energy_and_motion": "V 73%, Ga 27%"}, {"frequency_cm-1": 244, "symmetry": "B2g", "kinetic_energy_and_motion": "V 100%"}, {"frequency_cm-1": 263, "symmetry": "Ag", "kinetic_energy_and_motion": "V 79%, Ga 21%"}, {"frequency_cm-1": 283, "symmetry": "B3g", "kinetic_energy_and_motion": "V 92%"}, {"frequency_cm-1": 316, "symmetry": "Ag", "kinetic_energy_and_motion": "V 82%, Ga 18%"}, {"frequency_cm-1": 357, "symmetry": "B3g", "kinetic_energy_and_motion": "V 93%"}], "optical_modes_by_where_symmetry_allows_them": {"Raman": "4Ag + 3B1g + B2g + 4B3g", "infrared": "5B1u + 5B2u + 3B3u", "neither Raman nor infrared": "2Au"}}, "ground_state": {"method": "r²SCAN", "program": "dft", "energy_above_hull_meV_per_atom": 15, "magnetic_order": "none"}, "notes_on_the_results": {"notes": ["In r²SCAN the crystal has no gap, so any laser would be in resonance.", "A separate calculation of its harmonic spectrum, by frozen waves, found no imaginary mode at its own wavevectors."]}, "run_times": {"this_property": ["r²SCAN DFPT Γ-point phonons with their ground state (10 atoms, 800 k-points): 13 min on 16 vCPUs (AMD EPYC)."]}}